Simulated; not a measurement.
{"formula": "Ca2ZnO3", "space_group": "Cmc2_1", "property": "point defect", "of": {"defect": "interstitial Zn"}, "method": {"name": "r²SCAN supercell at one k-point, searched from several starting structures in PBEsol, relaxed in VASP, given its energies by single points in our DFT code, corrected for its size, and set against HSE06's band edges", "program": "VASP 6.6.1 for the supercells' structures, with our DFT code for their energies, our DFT code for the band edges and the permittivity, and pydefect 0.10.1 for the correction", "known_error": "This sort of defect wasn't checked systematically, but donors' levels deeper than 0.1 eV were 0.4 eV from measured ones on average, and anion vacancies' 0.6 eV; formation energies were 0.5 eV off for Schottky and Frenkel pairs, nearly all in halides, and a like calculation of neutral oxygen vacancies was 0.8 eV off. All those tests but the oxygen vacancies' had VASP's energies for the supercells, and not our DFT code's. The cells weren't relaxed again in our DFT code, which would usually change the energies only slightly. A capture's relaxation and emission peak are more sensitive to that."}, "notes": ["Charges from +2 to 0 were calculated, in a supercell of 72 atoms whose images lie 9.7 Å apart. There, at one mean-value k-point, away from Γ, VASP relaxed seven defect structures with PBEsol, and then, with r²SCAN, the best at each charge that the defect held. A relaxation stops, often at its first step in the second functional, once it is predicted to gain under 4 meV more in the first or 8 meV in the second, and that gain is counted. One that runs out of steps may have up to 50 meV left. The size correction (after Kumagai and Oba) uses a static permittivity of 7.1 to 13.7 by axis.", "The remaining notes are on the crystal's structure and ground state.", "The gap in r²SCAN is typically 20 to 30% too narrow, by our tests."], "caution": "Some of these results are doubtful; see the notes after them.", "values": {"host_band_gap_eV": 4.07, "stable_charges": [2, 1, 0], "further_charges_may_be_stable": true, "transition_levels": [{"charges": "+2/+1", "above_valence_band_eV": 2.88, "below_conduction_band_eV": 1.19}, {"charges": "+1/0", "above_valence_band_eV": 3.12, "below_conduction_band_eV": 0.95}], "formation_energy_with_fermi_level_at_valence_band_top_eV": {"+2": -2.66, "+1": 0.22, "0": 3.34}, "formation_energy_with_fermi_level_in_mid_gap_eV": 1.41, "growth_for_these_energies": {"favours_the_defect": "most", "chemical_potentials_from_elements_at_0_K_eV": {"Zn": 0.0}, "in_equilibrium_with": ["the phases into which the crystal would decompose, in its place", "elemental Zn"]}, "opposite_growth": {"chemical_potentials_from_elements_at_0_K_eV": {"Zn": -2.17}, "in_equilibrium_with": ["the phases into which the crystal would decompose, in its place", "O₂ gas at 1000 K and 1 bar", "solid ZnO from the Materials Project"], "adds_to_formation_energy_eV": 2.17}, "unpaired_electrons": {"+2": 0, "+1": 1, "0": 0}, "capture_of_a_carrier": {"charge_before": 1, "captures": "hole", "zero_phonon_line_eV": 2.88, "relaxation_energy_eV": 1.39, "mean_phonon_energy_meV": 48, "huang_rhys_factor": null, "classical_barrier_to_nonradiative_capture_eV": null, "emission_peak_if_radiative_eV": 1.48, "emission_width_at_300_K_eV": 0.71}}, "structure": {"cell": {"a": 11.246, "b": 6.483, "c": 4.83}, "sites": [["Ca", "8b", 0.1601, 0.1772, 0], ["Zn", "4a", 0, 0.3382, 0.4701], ["O", "4a", 0, 0.3683, 0.051], ["O", "8b", 0.1536, 0.1766, 0.5095]], "relaxed_in": "r²SCAN", "starting_structure": "a calculated one from the Alexandria database"}, "ground_state": {"method": "r²SCAN", "program": "our DFT code", "energy_above_hull_meV_per_atom": 100, "magnetic_order": "none"}, "notes_on_the_results": {"notes": ["Aligned by the mean electrostatic potential, HSE06's valence-band top lies 0.79 eV below r²SCAN's, and its conduction-band bottom 0.32 eV above r²SCAN's, whose gap is 2.96 eV with the supercell's settings. Unless it is said below, a deep level stays put while those edges move, so its depth changes by that edge's shift.", "The formation energies and levels are from single points in our DFT code with r²SCAN, at the same k-point, on the structures that VASP relaxed: the perfect cell's and the defect's at charges of +2, +1 and 0. The elements' energies are our DFT code's too, as the chemical potentials are. The structures, the spins, the orbitals that decide which states count and the relaxation that follows a capture are VASP's. So are r²SCAN's own gap and band edges above, and the energy by which the perfect crystal traps a carrier, which therefore compares only roughly with the energies here.", "At a charge of +2, it has 4 O at 1.95 to 2.08 Å, and one Zn atom has moved 0.7 Å away from it. At a charge of +1, with one unpaired electron and 40% of the atoms' spin on one Zn, it has 2 O at 1.96 Å. At a charge of 0, it has 2 O at 2.07 Å and 2 Zn at 2.45 Å.", "These energies put the crystal 100 meV per atom above its competing phases of other formulas, so it is taken as level with them, which narrows the chemical potentials' range or fixes them.", "At a charge of +1 the defect can capture a hole from the valence-band top, which frees 2.88 eV. The atoms then move, by 7.0 amu^½ Å in mass-weighted distance, and give 1.39 eV to phonons, so the emission peaks at 1.48 eV. Of that relaxation, 0.37 eV is the correction for the cell's size, mostly for the ions' polarisation beyond it. The motion and its forces are only those within the cell. By the forces that set off that motion, the phonons' mean energy is 48 meV. That makes the band 0.61 eV wide at half its height in the cold, and 0.71 eV at 300 K. The classical barrier to capture and the Huang–Rhys factor are too sensitive to the small forces that were left on the initial structure to be given. Any error in HSE06's gap passes into these energies. Stiff modes rule the phonons' mean energy, and far softer ones the atoms' motion, so a Huang–Rhys factor made from that energy couldn't be trusted. The hole is taken from its band's edge, though by this method it first traps itself in this crystal, by 0.57 eV, which would lower the zero-phonon line by as much. In our tests in GaN, this method's emission peaks were 0.15 to 0.9 eV too low.", "No run was made at a negative charge, since the search stops where PBEsol shows no level of the defect's own for more electrons, so such a state isn't ruled out.", "O₂ is taken as no richer than at 1000 K and 1 bar, and all else is at 0 K. With the Fermi level less than 1.33 eV above the valence-band top its energy is below zero, so it would form until it had pushed the Fermi level back. No growth is in equilibrium with so unstable a crystal. Its own atoms' chemical potentials are on average 0.10 eV higher than those that are used, and one element's may be many times that, which would shift the formation energies, but not the levels.", "Each charge's spin was chosen at a k-point that splits degenerate levels, and in PBEsol unless another came close there, so a higher one may be the true one. Only its likeliest places were calculated, so a lower one may have been missed. Only the nearest neighbours are listed, so longer bonds may be left out. HSE06 often makes so wide a gap too narrow, by a few tenths of an eV or, in the widest, by over 2 eV, so levels may lie further from one edge or both than is given, and one just inside the true gap may be missed. The edges' error also passes into the formation energies of charged states, and of those with a shallow or localised carrier.", "Another form of this crystal is 2 meV per atom lower, so this one may be unstable to a distortion that this supercell can't hold."]}, "run_times": {"this_property": ["Our DFT code, r²SCAN single point (12 atoms, 48 k-points): 9 s on 4 vCPUs (AMD EPYC).", "Our DFT code, HSE06 single point with band energies (12 atoms, 48 k-points, bands at 1 k-point): 50 s on 16 vCPUs (AMD EPYC).", "Our DFT code, r²SCAN single point with band energies (12 atoms, 150 k-points, bands at 4 k-points): 14 s on 4 vCPUs (AMD EPYC).", "Our DFT code, r²SCAN DFPT Γ-point phonons, permittivity and Born charges with their ground state (12 atoms, 48 k-points, further k-points of its own for the field's response): 32 s on 16 vCPUs (AMD EPYC).", "pydefect, finite-size charge corrections, 9 runs: 2 to 3 s each on 4 vCPUs (AMD EPYC), summing to 20 s.", "Our DFT code, r²SCAN single point, 4 runs (1 k-point): from 35 s (73 atoms, charged cell) to 2.6 min (73 atoms, spin-polarised, charged cell) on 4 vCPUs (Intel Xeon), summing to 5.1 min.", "Its runs, timed or not, include those on the perfect crystal, and any on an element, but not those behind its hull of competing phases."]}}